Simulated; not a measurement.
{"formula": "Tl3YBi2Te6", "space_group": "C2/m", "property": "electric field gradients and quadrupole couplings", "method": {"name": "r²SCAN+rVV10", "program": "dft", "known_error": "In our tests on 74 crystals, 83 quadrupole couplings of various elements lay typically 10% from the measured ones, and within 25% four times in five, though small ones can be far off."}, "notes": ["The gradients are for atoms at rest. Vzz is the tensor's principal value of largest size. A coupling is the size of eQVzz/h, for the isotope's tabulated quadrupole moment Q (Stone, IAEA, INDC(NDS)-0833, 2021, and for Bi arXiv:2503.19488). A site's number counts its element's sites in the structure's order. The gradients are calculated with harder PAW data than usual, which can change the gradients at elements other than Bi by about a tenth.", "Spin–orbit coupling is left out, which can move the gradients at and beside Tl, Bi and Te. In our tests it moved some heavy elements' by next to nothing, and Bi's in Bi₂Se₃ by over half.", "The remaining notes are on the crystal's structure and ground state.", "The ground state's two gaps alone don't show whether spin–orbit coupling has inverted the bands.", "Without spin–orbit coupling, the gap in r²SCAN+rVV10 of a compound of Pb, Bi or Po can be far wider than the real one, as it is in PbTe and Bi₂Te₃.", "With spin–orbit coupling a gap in r²SCAN+rVV10 is usually too narrow, unless the bands are inverted, so it needn't be nearer the real one than the gap without."], "caution": "Some of these results are doubtful; see the notes after them.", "structure": {"cell": {"a": 7.784, "b": 13.483, "c": 8.335, "beta": 108.13}, "sites": [["Tl", "2a", 0, 0, 0], ["Tl", "4g", 0, 0.333, 0], ["Y", "2d", 0, 0.5, 0.5], ["Bi", "4h", 0, 0.1664, 0.5], ["Te", "4i", 0.2446, 0, 0.7204], ["Te", "8j", 0.2383, 0.3355, 0.7216]], "relaxed_in": "r²SCAN+rVV10", "starting_structure": "a calculated one from the Alexandria database"}, "values": {"sites": {"Tl1": {"Vzz_1e21_V_per_m2": -3.68, "asymmetry": 0.89}, "Tl2": {"Vzz_1e21_V_per_m2": -3.57, "asymmetry": 0.39}, "Y": {"Vzz_1e21_V_per_m2": 0.69, "asymmetry": 0.49}, "Bi": {"Vzz_1e21_V_per_m2": -4.97, "asymmetry": 0.12, "Vzz_axis": "at 55° to its shortest bond (to Te)", "isotope": "209Bi", "quadrupole_coupling_size_MHz": 50.7, "highest_NQR_line_MHz": 8.43}, "Te1": {"Vzz_1e21_V_per_m2": -22.7, "asymmetry": 0.03}, "Te2": {"Vzz_1e21_V_per_m2": -21.9, "asymmetry": 0.02}}}, "ground_state": {"method": "r²SCAN+rVV10", "program": "dft", "energy_above_hull_meV_per_atom": 6, "magnetic_order": "none"}, "notes_on_the_results": {"notes": ["By Löwdin's projections, Bi's p orbital along the axis of Vzz holds 0.85 electrons, and the two across it 0.84 each on average. These counts move charge from anions to cations, so they compare only between sites with like neighbours, and to about 0.03 electron. In our tests an imbalance of under 0.2 electron followed the gradient poorly.", "Where the asymmetry is near 1, Vzz's sign and axis say little."]}, "run_times": {"this_property": ["r²SCAN+rVV10 single point with electric field gradients (12 atoms, 100 k-points, 800 eV cutoff): 34 s on 16 vCPUs (Intel Xeon).", "r²SCAN+rVV10 single point (12 atoms, 100 k-points): 15 s on 16 vCPUs (AMD EPYC).", "Together these used 13 vCPU-minutes."]}}